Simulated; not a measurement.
{"formula": "MgVF5", "space_group": "C2/c", "property": "lattice thermal conductivity", "of": {"temperature_K": 300}, "method": {"name": "harmonic phonons by finite displacements in r²SCAN+U", "program": "Our DFT code for the forces and phonopy 4.13 for the interpolation, with our own scripts for the force constants and sums", "known_error": "In our tests of r²SCAN, 11 of 136 crystals with a measured structure had an imaginary mode, and in 7 crystals whose lowest mode was at 20i to 73i cm⁻¹, VASP's lay within 9 cm⁻¹ of it."}, "notes": ["Wavevectors q are in the reciprocal axes of the conventional cell.", "The remaining notes are on the crystal's structure and ground state.", "In our tests on five chlorides and bromides, the gap in r²SCAN with a U was up to 1.5 eV too narrow. We have tested no fluoride, whose gap may be several eV too narrow.", "r²SCAN+U can choose the wrong magnetic order, or give one to a crystal that really has none."], "values": {"conductivity_W_per_m_K": null}, "structure": {"cell": {"a": 8.49, "b": 6.101, "c": 7.415, "beta": 116.45}, "sites": [["Mg", "4e", 0, 0.4689, 0.25], ["V", "4a", 0, 0, 0], ["F", "4e", 0, 0.1285, 0.25], ["F", "8f", 0.021, 0.3039, 0.9511], ["F", "8f", 0.2474, 0.035, 0.6355]], "relaxed_in": "r²SCAN+U (U = 1 eV on V)", "starting_structure": "a calculated one from the Materials Project"}, "ground_state": {"method": "r²SCAN+U", "program": "our DFT code", "energy_above_hull_meV_per_atom": 36, "magnetic_order": "antiferromagnetic"}, "notes_on_the_results": {"notes": ["No conductivity was calculated, since the Boltzmann equation needs every phonon to be real.", "There are imaginary modes at 2 of the 6 wavevectors that were calculated. The lowest calculated mode is 73i cm⁻¹ at q = (1/2, 1/2, 0). It has 50% of its kinetic energy on F, 26% on Mg and 23% on V, and moves the atoms mostly along c. So the crystal would distort at 0 K, unless zero-point motion prevents it. Heat can make such a structure stable, which harmonic phonons can't show."]}, "run_times": {"this_property": ["Our DFT code, r²SCAN+U single point, 108 runs (spin-polarised): from 27 s (14 atoms, 144 k-points) to 2.0 min (28 atoms, 72 k-points) on 16 vCPUs (Intel Xeon), summing to 2.1 h.", "Our DFT code, PBEsol+U single point, 5 runs (14 atoms, spin-polarised): from 7 s (60 k-points) to 42 s (245 k-points) on 4 vCPUs, summing to 90 s.", "Our DFT code, PBEsol+U search for the lowest filling of the orbitals, 2 runs (14 atoms, 16 k-points, spin-polarised, light settings): 4 to 56 s each on 4 vCPUs.", "Our DFT code, PBEsol+U relaxation (14 atoms, 60 k-points, spin-polarised, 5 steps): 37 s on 4 vCPUs (Intel Xeon Platinum 8488C).", "Our DFT code, PBEsol+U single point with band energies (14 atoms, 245 k-points, bands at 196 k-points, spin-polarised): 3 s on one H100 GPU.", "Our DFT code, PBEsol+U single point with band energies (14 atoms, 245 k-points, bands at 48 k-points, spin-polarised): 52 s on 4 vCPUs (Intel Xeon 6975P-C).", "Our DFT code, PBEsol+U DFPT permittivity and Born charges with their ground state (14 atoms, 100 k-points, further k-points of its own for the field's response, spin-polarised): 37 s on 16 vCPUs (AMD EPYC).", "phonopy, phonon spectrum and thermal properties from given force constants (14 atoms): 7 s on 4 vCPUs (AMD EPYC).", "phonopy, phonon density of states from given force constants (14 atoms): 5 s on 4 vCPUs (AMD EPYC).", "Together these used 34 vCPU-hours and 3 s of an H100."]}}